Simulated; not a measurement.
{"formula": "Ca6VO8", "space_group": "I4/mmm", "property": "effective masses", "method": {"name": "r²SCAN+U without spin–orbit coupling or phonons, as the bare bands' conductivity masses, averaged over each edge's carriers at 300 K", "program": "The DFT code and BoltzTraP2 26.3.1"}, "notes": ["A carrier's mass is the harmonic mean over directions.", "The distance to the next band is the least at one k-point, among the states within 0.1 eV of the edge.", "The masses are averaged over magnetic domains.", "A density-of-states mass is that of one band with both spins which would hold as many carriers.", "The moments are held in their order, which a real crystal may have lost at 300 K. Another order, even of nearly the same energy, can halve or double a heavy mass.", "These masses can depend strongly on the U, and with the same U two codes differed by a quarter in one of our tests. Real carriers in such a crystal may hop as small polarons, which are left out.", "Coordinates of k are in the reciprocal axes of the conventional cell.", "The remaining notes are on the crystal's structure and ground state.", "r²SCAN+U can choose the wrong magnetic order, or give one to a crystal that really has none.", "A U can give moments to a compound with one d electron that really has none, as it does the metal SrVO₃, and VO₂, whose ions really pair.", "With a U, an order of the d orbitals can distort a crystal far more than it really does."], "caution": "Some of these results are doubtful; see the notes after them.", "structure": {"cell": {"a": 6.633, "c": 9.419}, "sites": [["Ca", "4c", 0, 0.5, 0], ["Ca", "8f", 0.25, 0.25, 0.25], ["V", "2a", 0, 0, 0], ["O", "4d", 0, 0.5, 0.25], ["O", "4e", 0, 0, 0.2148], ["O", "8h", 0.2104, 0.2104, 0]], "relaxed_in": "r²SCAN+U (U = 1 eV on V)", "starting_structure": "a calculated one from the Alexandria database"}, "values": {"electron_mass_mₑ": 5.5, "electron_masses_by_direction_mₑ": {"in the ab plane": 4.8, "along c": 7.7}, "electron_density_of_states_mass_mₑ": 3.8, "effective_density_of_conduction_states_at_300_K_per_cm3": 1.8e+20, "conduction_bottom_at": "Γ", "distance_to_the_next_conduction_band_of_its_spin_eV": 0.01, "distance_to_the_conduction_bottom_of_the_other_spin_eV": 0.65, "hole_mass_mₑ": 4.1, "hole_masses_by_direction_mₑ": {"in the ab plane": 5.4, "along c": 2.8}, "hole_density_of_states_mass_mₑ": 2.4, "effective_density_of_valence_states_at_300_K_per_cm3": 9.2e+19, "valence_top_at": "zone-boundary point k = (0, 0, 1)", "distance_to_the_next_valence_band_of_its_spin_eV": 1.77, "distance_to_the_valence_top_of_the_other_spin_eV": 1.77}, "ground_state": {"method": "r²SCAN+U", "program": "dft", "energy_above_hull_meV_per_atom": 27, "magnetic_order": "ferromagnetic", "kind_of_order_is_decided_in_this_method": false}, "notes_on_the_results": {"notes": ["The gap of these bands, 1.11 eV, is well under HSE06's, 2.73, but HSE06 can overstate the gaps of such compounds, so either may be the nearer.", "The remaining notes are on the crystal's structure and ground state.", "The crystal's structure is within 0.1 Å of space group Fm-3m.", "The crystal's relaxation began in space group Fm-3m with 15 atoms in the primitive cell, and didn't keep that symmetry.", "The magnetic order is undecided, since the lowest states are too close to rank with confidence.", "The gap depends on the order: in r²SCAN+U and on the same k-points, another state, with opposed spins and no net moment, has a gap that is 0.16 eV wider."], "on_the_method": {"known_error": "We have no test on magnets or on bands as narrow as its electrons' and holes', whose masses depend strongly on the functional and the U, and whose real carriers often hop as small polarons."}}, "run_times": {"this_property": ["r²SCAN+U single point with band energies, 4 runs (15 atoms, 6×6×6 k-mesh, spin-polarised): from 16 s (bands at 48 k-points) to 56 s (bands at 320 k-points) on 16 vCPUs, summing to 2.6 min.", "BoltzTraP2, band interpolation and Boltzmann transport (15 atoms, 3 bands, 242 irreducible k-points): 4 s on 4 vCPUs (Intel Xeon).", "Together these used 42 vCPU-minutes."]}}